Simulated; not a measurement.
{"formula": "Ti6RhPt5", "space_group": "C2/m", "property": "magnetic moments under pressure", "method": {"name": "r²SCAN, from cells of slightly less and more volume with the shape and atoms relaxed, at 0 K", "program": "dft", "known_error": "In our tests of r²SCAN on three strongly magnetic metals, the net moment's fall with pressure was within 12% of the measured one in two of them, but three times too small in YFe₂, and in 29 crystals whose d ln m/d ln V was 1 or more, another meta-GGA found no magnetic order in half, and typically differed by a factor of two in the rest."}, "notes": ["The values leave out spin–orbit coupling.", "The remaining notes are on the crystal's structure and ground state.", "r²SCAN can give a metal moments that are too large, or that the real one lacks, and can choose the wrong order."], "structure": {"cell": {"a": 13.646, "b": 5.656, "c": 4.751, "beta": 92.58}, "sites": [["Ti", "4g", 0, 0.248, 0], ["Ti", "8j", 0.1655, 0.2489, 0.6627], ["Rh", "2c", 0, 0, 0.5], ["Pt", "2d", 0, 0.5, 0.5], ["Pt", "4i", 0.1666, 0, 0.1644], ["Pt", "4i", 0.3338, 0, 0.8347]], "relaxed_in": "r²SCAN", "starting_structure": "a calculated one from the Alexandria database"}, "values": {"log_moment_slope_with_log_volume": 0.84, "hydrostatic_bulk_modulus_GPa": 208}, "ground_state": {"method": "r²SCAN", "program": "dft", "energy_above_hull_meV_per_atom": 18, "magnetic_order": "antiferromagnetic"}, "notes_on_the_results": {"notes": ["With 2% less and more volume (steps of 0.02 in ln V), and the shape and atoms relaxed, in the same magnetic order, the pressure changes by +4.36 and −3.97 GPa, which is a bulk modulus of 208 GPa. Each 1% of volume changes a by 0.33%, b by 0.36% and c by 0.31%, and the angles too.", "The integral of the spin density's size, which is 0.37 μB per atom, changes by −1.65% when squeezed and by +1.69% when stretched, so d ln m/d ln V is 0.84."]}, "run_times": {"this_property": ["r²SCAN relaxation in a fixed cell, 9 runs (24 atoms, 270 k-points, spin-polarised): from 65 s (2 steps) to 2.7 min (4 steps) on 16 vCPUs, summing to 14 min."]}}